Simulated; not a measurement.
{"material": "amorphous SiO₂/largely crystalline HfO₂ with an oxide layer of 50% Cs and 50% Sc", "family": "dipole layers between amorphous silica and largely crystalline hafnia", "design": {"dopant": "Cs", "codopant": "Sc", "share": 50}, "added_cations_1e14_per_cm2": {"Cs": 3.63, "Sc": 3.63}, "method": "Learned potentials made this structure. NEP89 quenched the two films, and PET-MAD relaxed them, and then, with every mass set to 25 u, melted the middle of the stack at 5000 K, held it at 3200 K for 4.5 ps, cooled it to 1400 K in 9 ps and then to 100 K, and relaxed it. r²SCAN at 500 eV (PAW, Γ point, dipole correction) then relaxed it for up to 12 steps, towards 0.12 eV/Å. Atoms tagged 0 stayed where the potentials put them, and those tagged 2 moved as one body. The undoped stacks' and crystalline oxides' values were calculated beforehand in the DFT code, with the same PAW files. A threshold shift is the vacuum step of a blank, which is the same stack with a layer of HfO₂, less this stack's.", "check_against_measurements": "This method missed its check: for six elements, differences between mean shifts were 0.32 V off, where 0.25 was allowed and predicting no change gives 0.44. That supports a large change's direction, and not its size. The other quantities are unchecked. No measured shift was compared for Cs. Measured with Sc alone, in other stacks: −0.05 V for a whole film of its oxide, with fixed charge taken out (Adachi et al., ECS Transactions 11(4), 157, 2007).", "limits": "There is no silicon channel, gate metal or fixed charge, and the layer was put at the interface by hand. The potentials have no explicit long-range electrostatics. PET-MAD's energies favour large dipoles more than r²SCAN's do, so it probably exaggerates differences between layers. The slab's free faces can set its gap. The melt's height is fixed by an assumed volume for each oxide, which the added thickness mostly repeats.", "note": "This is one small glass. Its step scatters from glass to glass by 0.6 to 1.2 V, depending on the layer, so only the mean of many is a prediction. A state's shares are as the DFT code divides it among the atoms, and another division would give other shares.", "zero_of_the_shifts": "The blank only adds HfO₂ to HfO₂, which should shift nothing, yet its vacuum step lies 0.26 ± 0.05 V from that of the stack with no layer, for an unknown cause. So the zero of these shifts is unsure by about that much, and those from the blank were mostly more negative than the measured ones.", "threshold_shift_of_all_cells_V": {"mean": -1.004, "standard_error": 0.094, "cells": 127, "mean_from_the_stack_with_no_layer": -0.738}, "r2SCAN": {"vacuum_step_hafnia_less_silica_eV": -3.289, "slab_gap_eV": 2.712, "highest_filled_state_shares": {"O": 0.95, "Si": 0.03, "Hf": 0.0, "Sc": 0.02, "Cs": 0.0}, "lowest_empty_state_shares": {"O": 0.38, "Si": 0.0, "Hf": 0.45, "Sc": 0.14, "Cs": 0.02}, "threshold_shift_V": 1.663, "largest_force_left_eV_per_angstrom": 0.227, "dopants": {"Cs": {"effective_coordination_number": 5.6, "oxygen_bond_angstrom": 3.092, "share_of_its_oxygens_on_Si": 0.9, "share_of_its_oxygens_on_Hf": 0.25}, "Sc": {"effective_coordination_number": 4.27, "oxygen_bond_angstrom": 2.024, "share_of_its_oxygens_on_Si": 0.59, "share_of_its_oxygens_on_Hf": 0.41}}, "Si_O_Si_bridges": 40, "oxygens_on_one_Si": 16, "O_O_bonds": 0}, "structure_from_the_learned_potentials": {"cell_angstrom": [10.5, 10.5, 30.0], "elements": "O Si O O O O O O O O O O O Si Si Si O O Si Si O O O O Si Si O Si Si O Si O Si O O O O Si O Si Si O O O Si O O O O O Si O O O O O O O Si O Si O Si O O Si Si Si Si O O O O Hf O O O Hf O O O Hf O O Hf O O Hf Hf O O Hf O O O O Hf O O O O Hf Hf O Hf O Hf Hf O Hf O O O Hf O O Hf O O Hf O O O Hf Hf O Hf O O O O Hf Hf O O Hf O O O O O Hf O O O Sc O Sc O O Cs Sc O Cs Cs Cs Sc O O O", "tags": "1001100011101111001100100000111001101100011111010110100111100001110011001211212221112211222111111221212222212112122211212211211122122112211122211111111111111111", "positions_angstrom": [[7.661, 1.572, 12.619], [8.002, 7.991, 6.234], [7.133, 3.147, 7.605], [7.792, 6.674, 9.716], [0.348, 0.41, 9.912], [8.863, 3.274, 5.698], [6.727, 7.056, 5.848], [1.797, 2.548, 8.684], [8.921, 0.415, 14.634], [3.534, 6.604, 11.236], [5.196, 1.954, 11.555], [3.029, 1.208, 6.77], [9.22, 10.205, 12.01], [6.784, 2.391, 11.52], [6.728, 3.8, 15.7], [2.393, 0.208, 17.473], [7.755, 9.486, 5.573], [6.931, 1.698, 5.349], [2.583, 4.757, 13.476], [3.948, 0.983, 11.912], [6.109, 5.636, 7.981], [7.339, 0.576, 7.709], [10.489, 1.677, 12.985], [2.779, 5.827, 8.586], [5.842, 5.8, 6.394], [6.678, 1.872, 8.476], [9.803, 2.257, 8.153], [6.895, 0.259, 6.15], [4.126, 8.98, 9.733], [3.756, 9.82, 17.682], [10.333, 9.707, 10.953], [10.271, 7.116, 8.366], [10.006, 3.238, 6.835], [2.164, 1.275, 18.761], [7.838, 4.332, 14.688], [5.298, 10.439, 6.152], [5.526, 5.349, 10.384], [4.778, 5.698, 11.785], [10.113, 4.796, 7.281], [2.876, 5.554, 6.986], [8.895, 7.682, 9.024], [7.193, 1.972, 9.983], [5.811, 6.385, 12.802], [3.931, 0.871, 13.542], [9.034, 0.853, 13.117], [1.512, 3.646, 12.983], [8.03, 8.326, 7.819], [0.279, 2.86, 10.7], [1.516, 6.285, 6.401], [4.158, 10.045, 11.03], [1.087, 2.406, 12.034], [4.183, 9.732, 8.318], [3.962, 3.307, 17.329], [0.881, 2.665, 6.186], [4.234, 6.1, 6.263], [9.412, 8.715, 10.084], [1.876, 6.184, 13.574], [2.684, 8.24, 9.63], [2.474, 6.655, 9.96], [3.01, 3.944, 6.793], [10.464, 6.344, 6.942], [6.355, 4.455, 5.578], [4.367, 0.51, 7.356], [1.089, 6.128, 10.534], [2.444, 1.597, 11.582], [6.192, 6.446, 9.4], [2.219, 2.569, 7.104], [7.271, 3.165, 5.993], [0.403, 1.961, 9.349], [5.377, 7.88, 9.62], [9.401, 7.14, 5.936], [5.075, 1.674, 8.258], [0.335, 7.3, 20.97], [9.131, 10.09, 24.224], [8.992, 4.343, 19.378], [3.923, 9.916, 20.405], [5.631, 8.626, 22.83], [9.303, 5.964, 20.568], [2.131, 0.849, 22.644], [2.132, 3.374, 22.832], [7.382, 0.883, 24.599], [0.282, 8.518, 19.147], [5.67, 2.689, 15.16], [3.939, 4.532, 12.593], [7.38, 7.507, 23.12], [3.879, 6.134, 24.591], [5.885, 5.145, 16.171], [7.44, 2.968, 18.999], [2.131, 10.091, 24.225], [3.882, 8.942, 24.651], [9.129, 0.843, 22.641], [3.775, 7.917, 18.328], [7.199, 9.901, 20.586], [9.282, 1.856, 18.96], [2.481, 1.032, 16.108], [6.093, 4.325, 19.627], [0.276, 3.26, 19.582], [3.881, 0.884, 24.595], [2.131, 8.624, 22.833], [7.4, 6.904, 20.907], [5.632, 6.1, 22.638], [4.112, 3.391, 19.305], [3.881, 2.259, 23.124], [9.131, 3.369, 22.835], [5.631, 4.843, 24.22], [7.378, 3.693, 24.65], [3.88, 7.51, 23.122], [4.033, 5.176, 16.605], [7.38, 8.941, 24.647], [5.402, 6.078, 20.445], [3.833, 1.981, 20.937], [0.382, 3.69, 24.65], [9.239, 7.134, 18.911], [5.632, 10.092, 24.224], [9.133, 8.62, 22.832], [0.378, 6.132, 24.6], [9.088, 0.518, 20.459], [3.888, 4.676, 20.964], [9.134, 6.093, 22.639], [2.289, 0.498, 20.621], [2.125, 6.098, 22.641], [3.882, 3.693, 24.65], [4.063, 5.666, 18.69], [2.254, 5.795, 20.486], [0.38, 7.504, 23.125], [2.047, 4.05, 19.156], [5.556, 0.581, 20.588], [0.519, 9.957, 20.538], [0.382, 8.94, 24.651], [7.38, 6.134, 24.591], [5.659, 1.787, 19.002], [2.131, 4.842, 24.223], [7.38, 2.256, 23.125], [1.941, 7.267, 18.978], [7.441, 3.138, 17.04], [0.381, 2.255, 23.124], [5.631, 3.376, 22.829], [9.033, 9.642, 18.928], [7.481, 1.949, 20.931], [0.437, 4.76, 20.917], [5.634, 0.85, 22.643], [9.131, 4.841, 24.224], [0.379, 0.881, 24.596], [0.441, 1.943, 21.013], [5.722, 7.682, 18.959], [0.487, 6.875, 12.201], [3.636, 7.165, 16.55], [7.611, 5.39, 12.986], [1.186, 9.594, 17.665], [0.879, 8.848, 11.835], [3.765, 8.463, 13.799], [7.555, 8.313, 19.398], [7.111, 3.912, 11.824], [10.308, 2.943, 15.656], [10.197, 8.463, 15.098], [6.621, 0.139, 16.162], [3.78, 2.193, 15.081], [9.242, 6.449, 12.892], [3.799, 7.236, 20.948], [3.032, 4.24, 14.999]]}, "structure_after_r2SCAN": {"cell_angstrom": [10.5, 10.5, 30.0], "elements": "O Si O O O O O O O O O O O Si Si Si O O Si Si O O O O Si Si O Si Si O Si O Si O O O O Si O Si Si O O O Si O O O O O Si O O O O O O O Si O Si O Si O O Si Si Si Si O O O O Hf O O O Hf O O O Hf O O Hf O O Hf Hf O O Hf O O O O Hf O O O O Hf Hf O Hf O Hf Hf O Hf O O O Hf O O Hf O O Hf O O O Hf Hf O Hf O O O O Hf Hf O O Hf O O O O O Hf O O O Sc O Sc O O Cs Sc O Cs Cs Cs Sc O O O", "tags": "1001100011101111001100100000111001101100011111010110100111100001110011001211212221112211222111111221212222212112122211212211211122122112211122211111111111111111", "positions_angstrom": [[7.572, 1.528, 12.639], [8.002, 7.991, 6.234], [7.133, 3.147, 7.605], [7.786, 6.688, 9.73], [0.349, 0.415, 9.919], [8.863, 3.274, 5.698], [6.727, 7.056, 5.848], [1.797, 2.548, 8.684], [8.959, 0.462, 14.605], [3.526, 6.587, 11.227], [5.133, 1.951, 11.566], [3.029, 1.208, 6.77], [9.194, 10.236, 11.977], [6.72, 2.372, 11.523], [6.596, 3.72, 15.641], [2.623, -0.027, 17.452], [7.755, 9.486, 5.573], [6.931, 1.698, 5.349], [2.533, 4.753, 13.435], [3.895, 0.964, 11.898], [6.109, 5.636, 7.981], [7.339, 0.576, 7.709], [10.431, 1.736, 12.941], [2.779, 5.827, 8.586], [5.842, 5.8, 6.394], [6.678, 1.872, 8.476], [9.803, 2.257, 8.153], [6.895, 0.259, 6.15], [4.114, 8.974, 9.722], [3.989, 9.595, 17.546], [10.328, 9.717, 10.95], [10.271, 7.116, 8.366], [10.006, 3.238, 6.835], [2.407, 1.098, 18.677], [7.726, 4.301, 14.683], [5.298, 10.439, 6.152], [5.535, 5.347, 10.386], [4.762, 5.676, 11.771], [10.113, 4.796, 7.281], [2.876, 5.554, 6.986], [8.895, 7.682, 9.024], [7.159, 1.957, 10.0], [5.779, 6.366, 12.813], [3.87, 0.813, 13.527], [9.003, 0.882, 13.077], [1.445, 3.688, 12.906], [8.03, 8.326, 7.819], [0.246, 2.882, 10.653], [1.516, 6.285, 6.401], [4.124, 10.038, 11.028], [1.042, 2.432, 11.98], [4.183, 9.732, 8.318], [3.804, 3.072, 17.16], [0.881, 2.665, 6.186], [4.234, 6.1, 6.263], [9.424, 8.694, 10.104], [1.849, 6.189, 13.557], [2.668, 8.239, 9.638], [2.462, 6.65, 9.951], [3.01, 3.944, 6.793], [10.464, 6.344, 6.942], [6.355, 4.455, 5.578], [4.367, 0.51, 7.356], [1.078, 6.133, 10.539], [2.397, 1.598, 11.59], [6.192, 6.447, 9.396], [2.219, 2.569, 7.104], [7.271, 3.165, 5.993], [0.401, 1.958, 9.325], [5.365, 7.876, 9.633], [9.401, 7.14, 5.936], [5.075, 1.674, 8.258], [0.076, 6.958, 20.852], [8.899, 9.671, 24.074], [8.674, 3.972, 19.33], [3.667, 9.492, 20.248], [5.399, 8.208, 22.681], [9.036, 5.609, 20.418], [1.899, 0.431, 22.494], [1.9, 2.956, 22.682], [7.15, 0.465, 24.45], [0.107, 8.127, 19.121], [5.52, 2.679, 15.016], [3.911, 4.531, 12.596], [7.148, 7.089, 22.97], [3.648, 5.716, 24.442], [5.785, 5.031, 16.251], [7.158, 2.604, 18.842], [1.9, 9.673, 24.075], [3.65, 8.523, 24.502], [8.897, 0.425, 22.491], [3.497, 7.742, 18.316], [6.987, 9.512, 20.37], [9.033, 1.501, 18.831], [2.426, 0.69, 16.045], [5.827, 3.954, 19.456], [-0.02, 2.941, 19.464], [3.65, 0.465, 24.445], [1.9, 8.206, 22.683], [7.166, 6.548, 20.748], [5.4, 5.682, 22.489], [3.798, 2.942, 19.13], [3.649, 1.84, 22.975], [8.899, 2.951, 22.686], [5.4, 4.425, 24.071], [7.146, 3.275, 24.5], [3.648, 7.092, 22.972], [3.902, 5.033, 16.57], [7.148, 8.523, 24.497], [5.156, 5.688, 20.27], [3.642, 1.542, 20.865], [0.151, 3.272, 24.5], [9.048, 6.766, 18.78], [5.4, 9.674, 24.074], [8.901, 8.202, 22.682], [0.147, 5.713, 24.45], [8.846, 0.137, 20.29], [3.63, 4.236, 20.79], [8.903, 5.675, 22.49], [2.056, 0.111, 20.449], [1.894, 5.68, 22.492], [3.65, 3.275, 24.5], [3.772, 5.375, 18.623], [2.037, 5.39, 20.312], [0.149, 7.086, 22.976], [1.753, 3.674, 18.964], [5.32, 0.18, 20.421], [0.265, 9.601, 20.488], [0.15, 8.522, 24.502], [7.149, 5.716, 24.442], [5.413, 1.41, 18.859], [1.899, 4.424, 24.074], [7.148, 1.838, 22.976], [1.665, 6.838, 18.841], [7.271, 2.906, 16.917], [0.15, 1.837, 22.974], [5.399, 2.957, 22.68], [8.893, 9.268, 18.757], [7.221, 1.541, 20.795], [0.192, 4.423, 20.774], [5.402, 0.431, 22.493], [8.9, 4.423, 24.074], [0.147, 0.463, 24.446], [0.245, 1.584, 20.839], [5.464, 7.324, 18.868], [0.437, 6.881, 12.186], [3.428, 6.994, 16.534], [7.585, 5.39, 12.973], [1.547, 9.301, 18.032], [0.853, 8.868, 11.872], [3.767, 8.4, 13.737], [7.33, 7.928, 19.169], [7.06, 3.885, 11.853], [10.203, 3.052, 15.558], [10.58, 8.759, 14.988], [6.479, -0.045, 15.552], [3.658, 2.11, 15.078], [9.227, 6.438, 12.953], [3.546, 6.839, 20.829], [2.911, 4.157, 14.95]]}, "run_times": ["melt and quench of 2 cells with the learned potential PET-MAD, 64 runs (160 atoms): 2,066 to 4,854 s each on 4 vCPUs (AMD EPYC, Intel Xeon).", "r²SCAN relaxation, 127 runs (160 atoms): 124 to 1,353 s each on 16 vCPUs (AMD EPYC, Intel Xeon).", "HSE06 single point, 4 runs (160 atoms): 469 to 1,361 s each on 16 vCPUs (AMD EPYC, Intel Xeon)."]}